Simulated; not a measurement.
{"formula": "Cs2CaCe2S6", "space_group": "C2/m", "property": "band gap", "method": {"name": "HSE06, without phonons or spin–orbit coupling, but for the values that name the coupling", "program": "dft", "known_error": "In our three tests on gaps that end in an empty f level, HSE06 without spin–orbit coupling lay 0 to 1.1 eV above the measured optical gap."}, "notes": ["Coordinates of k are in the reciprocal axes of the conventional cell.", "The remaining notes are on the crystal's structure and ground state.", "r²SCAN leaves the 4f electron of trivalent Ce at the Fermi level, which can make an insulator a metal. A partly filled 4f shell has several states in r²SCAN, and a calculation can end in one that is up to 0.1 eV per atom above the lowest."], "caution": "The crystal's structure or ground state is in some doubt; see the notes after the results.", "values": {"band_gap_eV": 2.47, "gap_type": "indirect", "valence_top_at": "zone-boundary point k = (0.5, 0.5, 0)", "conduction_bottom_at": "zone-boundary point k = (0, 0, 0.5)", "least_direct_gap_eV": 2.56, "least_direct_gap_at": "zone-boundary point k = (0, 0, 0.5)", "band_gap_with_spin_orbit_eV": 2.39}, "structure": {"cell": {"a": 7.083, "b": 12.307, "c": 8.414, "beta": 105.46}, "sites": [["Cs", "4g", 0, 0.1623, 0], ["Ca", "2c", 0, 0, 0.5], ["Ce", "4h", 0, 0.3342, 0.5], ["S", "4i", 0.2887, 0, 0.3211], ["S", "8j", 0.2291, 0.1745, 0.6782]], "relaxed_in": "r²SCAN+rVV10", "starting_structure": "a calculated one from the Alexandria database"}, "ground_state": {"method": "r²SCAN+rVV10", "program": "dft", "energy_above_hull_meV_per_atom": 32, "band_gap_eV": 1.51, "magnetic_order": "none"}, "notes_on_the_results": {"notes": ["The gap with spin–orbit coupling is HSE06's, less the 0.08 eV that the coupling takes from the gap in r²SCAN on this structure.", "The remaining notes are on the crystal's structure and ground state.", "Its Ce comes out tetravalent, with no moment, which is doubtful in a compound without N, O, F or Cl: in our tests Ce was trivalent in all 30 such compounds that had a gap and a measured structure, though most of their formulas ask for that. So the real crystal, if it exists, may have moments on Ce, and then a narrower gap or none, whatever the method's usual error."]}, "run_times": {"this_property": ["HSE06 single point with band energies (11 atoms, 30 k-points, bands at 4 k-points): 83 s on 16 vCPUs (AMD EPYC).", "r²SCAN single point, 2 runs (11 atoms): 8 s (30 k-points) and 21 s (108 k-points) on 4 vCPUs.", "r²SCAN single point with band energies (11 atoms, 30 k-points, bands at 77 k-points): 12 s on 16 vCPUs (Intel Xeon).", "r²SCAN single point with band energies (11 atoms, 30 k-points, bands at 39 k-points): 24 s on 4 vCPUs (Intel Xeon).", "r²SCAN+SOC single point with band energies (11 atoms, 30 k-points, with a search for the band edges over many further k-points): 13 s on 16 vCPUs (AMD EPYC).", "Together these used 32 vCPU-minutes.", "Of these, the runs added for a study of the band edges with spin–orbit coupling (methods run: r²SCAN, r²SCAN+SOC) used 10 vCPU-minutes.", "A calculation may also rest on runs that weren't added for it."]}}